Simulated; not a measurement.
{"formula": "Ni7InSb2", "space_group": "I4/mmm", "property": "Mössbauer parameters", "of": {"nucleus": "121Sb"}, "method": {"name": "r²SCAN", "program": "dft", "known_error": "In our tests its isomer shifts missed 16 measured ones by 0.5 mm/s on average, and its quadrupole couplings missed 83 measured ones of various elements, three of them Sb's, by 10% in the median."}, "notes": ["The parameters are for atoms at rest. Velocities are for the γ ray of 37.13 keV. The coupling is eQVzz, for the ground level's tabulated quadrupole moment Q of −543 mb (Stone, IAEA, INDC(NDS)-0833, 2021).", "The isomer shift is against InSb, from the density at the nucleus by a straight line that is fitted to the measured shifts of 16 sites. In our tests that line put InSb itself at +0.47 mm/s, and not at zero. How well it ranks similar crystals hasn't been tested.", "Spin–orbit coupling is left out, which can move the gradients at and beside In and Sb. In our tests it moved some heavy elements' by next to nothing, and Bi's in Bi₂Se₃ by over half."], "values": {"sites": {"Sb": {"isomer_shift_mm_per_s": 2.19, "quadrupole_coupling_mm_per_s": 3.41, "Vzz_1e21_V_per_m2": -7.78, "asymmetry": 0, "Vzz_axis": "along c"}}}, "structure": {"cell": {"a": 3.688, "c": 21.194}, "sites": [["Ni", "2a", 0, 0, 0], ["Ni", "4d", 0, 0.5, 0.25], ["Ni", "8g", 0, 0.5, 0.0869], ["In", "2b", 0, 0, 0.5], ["Sb", "4e", 0, 0, 0.168]], "relaxed_in": "r²SCAN", "starting_structure": "a calculated one from the Alexandria database"}, "ground_state": {"method": "r²SCAN", "program": "dft", "energy_above_hull_meV_per_atom": 116, "magnetic_order": "none"}, "notes_on_the_results": {"notes": ["By Löwdin's projections, Sb's valence shell holds 1.63 s and 3.69 p electrons, of which the p orbital along the axis of Vzz holds 1.28 electrons, and the two across it 1.20 each on average. These counts move charge from anions to cations, so they compare only between sites with like neighbours, and to about 0.03 electron. In our tests an imbalance of under 0.2 electron followed the gradient poorly. In a few test crystals an s electron was worth about −19 mm/s of shift, and a p electron +1."]}, "run_times": {"this_property": ["r²SCAN single point with electric field gradients (10 atoms, 3,125 k-points): 33 s on 16 vCPUs (Intel Xeon).", "r²SCAN single point with electric field gradients (10 atoms, 1,323 k-points): 72 s on 4 vCPUs (Intel Xeon).", "r²SCAN single point (10 atoms, 675 k-points): 45 s on 4 vCPUs (Intel Xeon).", "Together these used 17 vCPU-minutes."]}}